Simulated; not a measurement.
{"formula": "Rb2IrBr5Cl", "space_group": "I4mm", "property": "magnetocrystalline anisotropy and orbital moments", "method": {"name": "r²SCAN with spin–orbit coupling, by second variation with a local stand-in for r²SCAN's exchange–correlation kernel in the spins' response", "program": "dft", "known_error": "On 20 ferromagnetic metals in our tests, given their measured structures and orders, it had the measured easy direction for 15 and the anisotropy constant within a factor of two for 10, but another order can reverse its sign."}, "notes": ["These values belong to the calculated collinear order, which may well not be the real one, and another order would have others.", "The finest k-mesh has 1,000 points, with 149 empty bands and a smearing of 0.1 eV.", "An element's sites are numbered as they come in the structure.", "The remaining notes are on the crystal's structure and ground state.", "Without a U, r²SCAN+rVV10 can turn an insulating oxide or halide with moments into a metal.", "The magnetic orders were compared without spin–orbit coupling, which is strong on Ir, and can change which is lowest.", "r²SCAN+rVV10 can give a metal moments that are too large, or that the real one lacks, and can choose the wrong order."], "caution": "The crystal's structure or ground state is in some doubt; see the notes after the results.", "values": {"anisotropy_constant_MJ_per_m3": null}, "structure": {"cell": {"a": 7.221, "c": 10.21}, "sites": [["Rb", "4b", 0, 0.5, 0], ["Ir", "2a", 0, 0, 0.2501], ["Br", "2a", 0, 0, 0.0085], ["Br", "8c", 0.2426, 0.2426, 0.2501], ["Cl", "2a", 0, 0, 0.48]], "relaxed_in": "r²SCAN+rVV10", "starting_structure": "a calculated one from the Alexandria database"}, "ground_state": {"method": "r²SCAN+rVV10", "program": "dft", "energy_above_hull_meV_per_atom": 3, "magnetic_order": "ferromagnetic"}, "notes_on_the_results": {"notes": ["None of the figures below is given as a value, since it is an oxide or a halide that comes out as a metal, which is often false and then spoils the anisotropy.", "Spin–orbit coupling is added to the collinear state by second variation. In r²SCAN the spin moments within atomic spheres are Ir 0.50, Br1 0.05, Br2 0.05, Cl 0.04 μB.", "The easy axis comes out as c. Spins at right angles to it, along [110], cost 2.33 meV per magnetic atom more, so K = 1.40 MJ/m³, to within about 0.15 from the k-points and their smearing. Within the plane, [110] is easier than a by 1.15 meV per magnetic atom.", "Orbital moments within atomic spheres, in second variation, with the spins along c and then along [110], and positive where parallel to the atom's spin: Ir 0.284 and 0.274; Br1 0.041 and 0.006; Br2 0.005 and 0.022; Cl 0.032 and 0.003 μB.", "The remaining notes are on the crystal's structure and ground state.", "The Ir ions lie on a symmetry axis and, by a rough count from the net moment, may have their d level partly filled. Uniform strains that split it led to no clearly lower state, but no run started from a Jahn–Teller distortion that alternates from ion to ion. So r²SCAN+rVV10 could have missed a gap that needs such a distortion, or an order of the orbitals or charges.", "Spin–orbit coupling takes the ground state's density of states at the Fermi level from 0.61 to 0.43 per eV per atom. So large a change may come from a sharp peak, and is then unreliable.", "Spin–orbit coupling takes the ground state's largest spin moment from 0.50 to 0.25 μB."]}, "run_times": {"this_property": ["r²SCAN single point with force-theorem magnetic anisotropy (9 atoms, 5×5×5 k-mesh, spin-polarised): 3.7 min on 4 vCPUs (Intel Xeon).", "r²SCAN single point with force-theorem magnetic anisotropy (9 atoms, 5×5×5 k-mesh, 10×10×10 k-mesh for the non-self-consistent bands, spin-polarised): 4.3 min on 16 vCPUs (Intel Xeon).", "pymatgen, Ewald sums of magnetic dipoles: 1 s on 4 vCPUs (AMD EPYC).", "Together these used 84 vCPU-minutes."]}}